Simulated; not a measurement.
{"formula": "VCl2", "space_group": "P-3m1", "property": "relaxed structure and ground state", "method": {"name": "optB86b-vdW", "program": "VASP 6.6.1", "in_general": "The crystal is relaxed with density functional theory in VASP, a plane-wave PAW code, using optB86b-vdW, a nonlocal van der Waals functional, with spin. DFT starts from a learned potential's guess (PET-MAD or PET-OMat) where that lies near the starting structure, and from the starting structure too where the guess goes far. A few collinear magnetic orders are tried wherever a moment survives, and the relaxation keeps the starting symmetry unless such an order lowers it. All this is at 0 K, for perfectly ordered crystals, without zero-point energy, spin–orbit coupling or a Hubbard U. VASP gives the energies, forces and stresses, and our own optimiser moves the atoms and the cell, with the stress corrected for the finite cutoff.", "caveats": ["This functional's exchange is a GGA's, which makes a magnetic insulator's gap far too narrow, or closes it. In our test rev-vdW-DF2 gave NiCl₂ 1.0 eV, where HSE06 gave 4.2."]}, "notes": ["This functional's exchange is a GGA's, which makes a magnetic insulator's gap far too narrow, or closes it. In our test rev-vdW-DF2 gave NiCl₂ 1.0 eV, where HSE06 gave 4.2."], "caution": "Some of these results are doubtful; see the notes after them.", "values": {"volume_Å3_per_atom": 20.45, "density_g_per_cm3": 3.3, "formation_energy_eV_per_atom": -1.38, "band_gap_eV": 1.45, "least_direct_gap_eV": 1.46, "magnetic_order": "antiferromagnetic", "net_spin_moment_μB_per_formula_unit": 0.0, "largest_atomic_spin_moment_μB": 2.27}, "structure": {"cell": {"a": 3.474, "c": 5.87}, "sites": [["V", "1a", 0, 0, 0], ["Cl", "2d", "1/3", "2/3", 0.2414]], "relaxed_in": "optB86b-vdW", "starting_structure": "a calculated one from the Materials Project", "before_relaxation": {"space_group": "P-3m1", "cell": {"a": 3.639, "c": 6.091}, "sites": [["V", "1a", 0, 0, 0], ["Cl", "2d", "1/3", "2/3", 0.2217]]}}, "measured": ["Measured at an unlisted temperature: a = 3.600 Å and c = 5.830 Å (Acta Chemica Scandinavica 13, 2146, 1959; COD 1528165). The relaxed volume is 6.2% smaller. Only the cell is compared, since that entry's coordinates are uncertain."], "notes_on_the_results": {"notes": ["Relaxed VCl₂: space group P-3m1, 3 atoms in the primitive cell, 20.45 Å³ per atom, 3.30 g/cm³", "Neighbours: V has 6 Cl at 2.46 Å [VCl₆ octahedron]. Cl has 3 V at 2.46 Å. The shortest V–V distance is 3.47 Å.", "The strongest bonds, judged by their lengths, form layers, and the shortest contact between those is Cl–Cl at 3.64 Å.", "Formation energy: −1.380 eV per atom, from bcc V (space group Im-3m) and Cl₂ molecules.", "Magnetism: antiferromagnetic, with no net moment. Spins are opposed in 2/3 of the V–V pairs at 3.47 Å. The moments within atomic spheres, whose radii are about 0.4 of each atom's shortest bond and so grow with it, are V ±2.27 μB.", "This is the lowest state found from 14 collinear starts. On one structure close to the final one, rougher runs with fewer k-points give the states these energies in meV per V, by the share of V–V pairs that are opposed: this order (2/3 at 3.47 Å, all at 5.87 Å and 1/3 at 6.02 Å), −149; 2/3 at 3.47 Å, all at 5.87 Å and 2/3 at 6.02 Å, −145; 2/3 at 3.47 Å, none at 5.87 Å and 2/3 at 6.02 Å, −144; parallel, 0. With each relaxed and with the full k-points, this state lies 111 meV per V below parallel spins. The list leaves out further states, from +0.7 up.", "By our own fit to the orders' energies, the V–V pairs at 3.47 Å favour opposed spins, yet this order has 1/3 of them parallel. So a non-collinear order, which this search leaves out, is likely to be lower on the undistorted crystal, although this order's distortion can make up for that.", "This order strains the crystal by up to 1.4% and shifts atoms by up to 0.09 Å, which is averaged out in the structure above. Before that averaging, V has 6 Cl (2 at 2.44, 2 at 2.46 and 2 at 2.47 Å).", "Band gap (optB86b-vdW): 1.45 eV, indirect. The least direct gap is 1.46 eV. That is in the zone of the magnetic cell, which is 4 times as large as the crystal's primitive cell and folds its bands."]}, "run_times": {"this_calculation": ["VASP, optB86b-vdW single point, 19 runs (light settings): from 10 s (3 atoms, 100 k-points) to 3.1 min (12 atoms, 48 k-points, spin-polarised) on 16 vCPUs, summing to 22 min.", "The learned potential PET-OMat, finite-difference Hessian to precondition DFT's relaxation, 8 runs: from 8 s to 12 s (both of those: 3 atoms) on 4 vCPUs (AMD EPYC), summing to 80 s.", "VASP, optB86b-vdW relaxation, 8 runs (spin-polarised): from 78 s (3 atoms, 100 k-points, 3 steps) to 11 min (12 atoms, 128 k-points, 3 steps) on 16 vCPUs, summing to 44 min.", "VASP, optB86b-vdW single point with band energies (12 atoms, 128 k-points, bands at 178 k-points, spin-polarised): 11 min on 16 vCPUs (Intel Xeon).", "Together these used 21 vCPU-hours."]}}